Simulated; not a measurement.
{"formula": "K3Ce3ZrS8", "space_group": "R-3m", "property": "relaxed structure and formation energy", "method": {"name": "r²SCAN+rVV10", "program": "dft"}, "notes": ["A learned potential took the relaxation's first steps, and DFT finished it. No distortion of lower symmetry was looked for, except any that an order of spins or orbitals brings, so the crystal may be unstable against one.", "The hull is built from a list of measured and predicted phases of these elements, in the same method. Most of those were relaxed by a learned potential and then loosely by DFT, which in a few left the potential's cell as it was.", "In our tests the cohesive energies of 22 transition metals missed by 0.4 eV per atom on average, and a compound carries its elements' errors in proportion.", "A label such as S1 counts that element's sites, in the structure's order.", "The formation energy is relative to bcc K, fcc Ce, ω-Zr (lower in r²SCAN+rVV10 than its usual form) and orthorhombic S₈.", "Our list of phases has no other structure of this formula, so none was compared.", "r²SCAN leaves the 4f electron of trivalent Ce at the Fermi level, which can make an insulator a metal. A partly filled 4f shell has several states in r²SCAN, and a calculation can end in one that is up to 0.1 eV per atom above the lowest.", "Beside the open 4f shell of trivalent Ce, Eu or Yb, the gap in r²SCAN+rVV10 usually opens at the 4f levels, and was 4 to 8 times too narrow in our tests on five oxides.", "r²SCAN+rVV10 can choose the wrong magnetic order, or give one to a crystal that really has none.", "The moment on Ce is the spin alone, without the orbital moment, which opposes the spin and is usually larger."], "caution": "Some of these results are doubtful; see the notes after them.", "structure": {"cell": {"a": 8.213, "c": 22.044}, "sites": [["K", "9d", 0.5, 0, 0.5], ["Ce", "9e", 0.5, 0, 0], ["Zr", "3a", 0, 0, 0], ["S", "6c", 0, 0, 0.2629], ["S", "18h", 0.1528, 0.8472, 0.0655]], "relaxed_in": "r²SCAN+rVV10", "before_relaxation": {"source": "a calculated one from the Alexandria database", "space_group": "R-3m", "cell": {"a": 8.193, "c": 22.443}, "sites": [["K", "9d", 0.5, 0, 0.5], ["Ce", "9e", 0.5, 0, 0], ["Zr", "3a", 0, 0, 0], ["S", "6c", 0, 0, 0.264], ["S", "18h", 0.1551, 0.8449, 0.0644]]}}, "values": {"formation_energy_eV_per_atom": -2.066, "energy_above_hull_meV_per_atom": 24, "cohesive_energy_eV_per_atom": 5.16, "band_gap_eV": 0.46, "gap_is_direct": true, "least_direct_gap_eV": 0.46, "density_g_per_cm3": 3.43, "volume_Å3_per_atom": 28.61, "magnetic_order": "ferrimagnetic", "kind_of_order_is_decided_in_this_method": false, "net_moment_μB_per_formula_unit": 1.0, "dimensions_of_bonding": 3, "is_polar": false, "nearest_neighbours_Å": {"Zr–S": 2.61, "Ce–S": 2.83, "K–S": 3.18}, "neighbours": {"K": "6 S (2 at 3.18 and 4 at 3.19 Å) [KS₆ octahedron, angles 72 to 108°]", "Ce": "6 S (2 at 2.83 and 4 at 2.87 Å) [CeS₆ octahedron, angles 78 to 102°]", "Zr": "6 S at 2.61 Å [ZrS₆ octahedron]", "S1": "3 Ce at 2.83 Å and 3 K at 3.18 Å", "S2": "1 Zr at 2.61 Å, 2 Ce at 2.87 Å and 2 K at 3.19 Å"}, "lowest_mixture_of_other_formulas": [{"formula": "KCeS2", "space_group": "R-3m", "share_of_atoms": 0.533, "formation_energy_eV_per_atom": -2.144, "structure_is_from": "the Materials Project"}, {"formula": "Ce2ZrS5", "space_group": "Pnma", "share_of_atoms": 0.267, "formation_energy_eV_per_atom": -2.246, "structure_is_from": "the Materials Project"}, {"formula": "K2ZrS3", "space_group": "C2/m", "share_of_atoms": 0.2, "formation_energy_eV_per_atom": -1.74, "structure_is_by_analogy": true}], "energy_above_that_mixture_meV_per_atom": 24}, "notes_on_the_results": {"notes": ["Through its 6 S, Ce shares edges with 4 Ce and 2 Zr. Through its 6 S, Zr shares edges with 6 Ce. That count leaves out K.", "The magnetic order is undecided, since the lowest states are too close to rank with confidence.", "The magnetic order is in doubt, since the runs that ranked the orders may have filled the orbitals differently.", "The band gap is direct, at Γ. Both edges of the gap belong to the majority spin. The valence bands are as high at the zone-boundary point k = (0, 0, 1.5), to within 0.01 eV. Here k is in the reciprocal axes of the conventional cell."], "on_the_method": {"known_error": "On compounds with a large volume per atom in our tests, it missed measured formation enthalpies by 0.06 eV per atom and volumes by 1.7% on average. Its competing phases and elements may have used any of our builds. Put on one zero, their energies agreed within 0.13 meV per atom in nine of ten, but about one magnetic run in fifty ended in another state."}}, "run_times": {"relaxation_and_ground_state": ["The learned potential PET-MAD, first guess at the structure, which DFT may not use (15 atoms): 12 s on 4 vCPUs (Intel Xeon).", "r²SCAN+rVV10 single point, 3 runs (15 atoms, spin-polarised): from 3.2 min (3×3×3 k-mesh, light settings) to 5.5 min (50 k-points, light settings) on 4 vCPUs (Intel Xeon), summing to 13 min.", "r²SCAN+rVV10 single point, 9 runs (spin-polarised): from 34 s (15 atoms, 4×4×4 k-mesh, light settings) to 11 min (30 atoms, 64 k-points) on 16 vCPUs, summing to 39 min.", "r²SCAN+rVV10 relaxation (15 atoms, 4×4×4 k-mesh, spin-polarised, 6 steps): 1.9 min on 16 vCPUs (AMD EPYC).", "r²SCAN+rVV10 single point (15 atoms, 3×3×3 k-mesh, light settings): 14 s on 4 vCPUs (Intel Xeon).", "r²SCAN+rVV10 single point with band energies, 2 runs (15 atoms, 128 k-points, spin-polarised): 9.1 min (bands at 26 k-points) and 14 min (bands at 113 k-points) on 16 vCPUs (Intel Xeon).", "Together these used 18 vCPU-hours."]}}